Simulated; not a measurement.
{"formula": "C10H16N2O7", "space_group": "P1", "property": "electric field gradients and quadrupole couplings", "method": {"name": "r²SCAN+rVV10", "program": "dft", "known_error": "In our tests on 74 crystals, 83 quadrupole couplings of various elements lay typically 10% from the measured ones, and within 25% four times in five, though small ones can be far off."}, "notes": ["The gradients are for atoms at rest. Vzz is the tensor's principal value of largest size. A coupling is the size of eQVzz/h, for the isotope's tabulated quadrupole moment Q (Stone, IAEA, INDC(NDS)-0833, 2021). A site's number counts its element's sites in the structure's order.", "Our tests had no ²H, and no ¹⁴N in a molecule. Where water or a CH₃, NH₃ or NH₄ group turns, a measured coupling is an average, and can be far smaller.", "The remaining notes are on the crystal's structure and ground state.", "The gap in r²SCAN+rVV10 is typically 20 to 30% too narrow, by our tests."], "caution": "Some of these results are doubtful; see the notes after them.", "structure": {"cell": {"a": 7.121, "b": 9.781, "c": 10.53, "alpha": 117.76, "beta": 105.8, "gamma": 91.56}, "sites": [["C", "1a", 0, 0, 0], ["C", "1a", 0.0159, 0.8305, 0.9288], ["C", "1a", 0.0581, 0.7562, 0.0138], ["C", "1a", 0.0772, 0.5965, 0.9465], ["C", "1a", 0.0929, 0.0966, 0.6962], ["C", "1a", 0.1094, 0.0901, 0.5514], ["C", "1a", 0.2425, 0.3869, 0.3427], ["C", "1a", 0.3213, 0.0815, 0.5442], ["C", "1a", 0.4543, 0.375, 0.3407], ["C", "1a", 0.5173, 0.7413, 0.8248], ["C", "1a", 0.5323, 0.5092, 0.3223], ["C", "1a", 0.5361, 0.8186, 0.9799], ["C", "1a", 0.5779, 0.5099, 0.838], ["C", "1a", 0.5749, 0.741, 0.0622], ["C", "1a", 0.5966, 0.5819, 0.9882], ["C", "1a", 0.5931, 0.8211, 0.2261], ["C", "1a", 0.7423, 0.502, 0.3132], ["C", "1a", 0.879, 0.0999, 0.6952], ["C", "1a", 0.9891, 0.7441, 0.7718], ["C", "1a", 1.0081, 0.5901, 0.7091], ["H", "1a", 0.0155, -0.019, 0.4539], ["H", "1a", 0.0652, 0.404, 0.7414], ["H", "1a", 0.0209, 0.0503, 0.1205], ["H", "1a", 0.0459, 0.6808, 0.3565], ["H", "1a", 0.0776, 0.8169, 0.134], ["H", "1a", 0.1199, 0.4035, 0.9687], ["H", "1a", 0.127, 0.5789, 0.136], ["H", "1a", 0.1332, 0.2622, 0.5088], ["H", "1a", 0.1104, 0.0678, 0.9865], ["H", "1a", 0.1321, -0.0119, 0.6944], ["H", "1a", 0.2542, 0.7736, 0.3999], ["H", "1a", 0.3481, 0.208, 0.8574], ["H", "1a", 0.4352, 0.4955, 0.2146], ["H", "1a", 0.4512, 0.2646, 0.2403], ["H", "1a", 0.4717, 0.7511, 0.6291], ["H", "1a", 0.4826, 0.9278, 0.7897], ["H", "1a", 0.4656, 0.7736, 0.2419], ["H", "1a", 0.5291, 0.529, 0.6467], ["H", "1a", 0.5196, 0.9407, 0.0323], ["H", "1a", 0.5315, 0.2951, 0.4818], ["H", "1a", 0.5947, 0.3893, 0.7734], ["H", "1a", 0.6002, 0.9476, 0.2741], ["H", "1a", 0.6048, 0.984, 0.5823], ["H", "1a", 0.6304, 0.5171, 0.0489], ["H", "1a", 0.631, 0.2381, 0.0248], ["H", "1a", 0.666, 0.7144, 0.4807], ["H", "1a", 0.6528, 0.1822, 0.8651], ["H", "1a", 0.7247, 0.7992, 0.2912], ["H", "1a", 0.8552, 0.0167, 0.9452], ["H", "1a", 0.9533, 0.7968, 0.6999], ["H", "1a", 0.9789, 0.372, 0.2165], ["H", "1a", 0.9918, 0.5168, 0.5908], ["O", "1a", 0.0448, 0.2229, 0.5457], ["O", "1a", 0.1214, 0.3598, 0.2119], ["O", "1a", 0.1302, 0.722, 0.3175], ["O", "1a", 0.1968, 0.4202, 0.4559], ["O", "1a", 0.2141, 0.2314, 0.8262], ["O", "1a", 0.3911, 0.1662, 0.5035], ["O", "1a", 0.4067, 0.9844, 0.5772], ["O", "1a", 0.5313, 0.6558, 0.4442], ["O", "1a", 0.5659, 0.1646, 0.9163], ["O", "1a", 0.5796, 0.3855, 0.4749], ["O", "1a", 0.7561, 0.972, 0.5874], ["O", "1a", 0.7681, 0.3782, 0.2075], ["O", "1a", 0.8315, 0.214, 0.7888], ["O", "1a", 0.8702, 0.621, 0.4085], ["N", "1a", 0.0517, 0.5199, 0.7955], ["N", "1a", 0.1205, 0.5208, 0.0244], ["N", "1a", 0.4796, 0.8103, 0.7398], ["N", "1a", 0.5388, 0.5887, 0.7597]], "relaxed_in": "r²SCAN+rVV10", "starting_structure": "a measured one from the Crystallography Open Database"}, "values": {"sites": {"C1": {"Vzz_1e21_V_per_m2": 0.74, "asymmetry": 0.4}, "C2": {"Vzz_1e21_V_per_m2": 4.15, "asymmetry": 0.15}, "C3": {"Vzz_1e21_V_per_m2": 1.48, "asymmetry": 0.75}, "C4": {"Vzz_1e21_V_per_m2": -2.79, "asymmetry": 0.83}, "C5": {"Vzz_1e21_V_per_m2": 2.93, "asymmetry": 0.28}, "C6": {"Vzz_1e21_V_per_m2": 3.18, "asymmetry": 0.41}, "C7": {"Vzz_1e21_V_per_m2": 3.89, "asymmetry": 0.72}, "C8": {"Vzz_1e21_V_per_m2": 3.91, "asymmetry": 0.38}, "C9": {"Vzz_1e21_V_per_m2": 3.03, "asymmetry": 0.18}, "C10": {"Vzz_1e21_V_per_m2": -2.7, "asymmetry": 0.82}, "C11": {"Vzz_1e21_V_per_m2": 3.26, "asymmetry": 0.34}, "C12": {"Vzz_1e21_V_per_m2": 1.27, "asymmetry": 0.79}, "C13": {"Vzz_1e21_V_per_m2": -3.49, "asymmetry": 0.62}, "C14": {"Vzz_1e21_V_per_m2": 4.27, "asymmetry": 0.09}, "C15": {"Vzz_1e21_V_per_m2": 1.8, "asymmetry": 0.16}, "C16": {"Vzz_1e21_V_per_m2": 0.92, "asymmetry": 0.43}, "C17": {"Vzz_1e21_V_per_m2": 3.87, "asymmetry": 0.36}, "C18": {"Vzz_1e21_V_per_m2": 4.01, "asymmetry": 0.67}, "C19": {"Vzz_1e21_V_per_m2": 1.73, "asymmetry": 0.19}, "C20": {"Vzz_1e21_V_per_m2": -3.84, "asymmetry": 0.65}, "H1": {"Vzz_1e21_V_per_m2": 2.57, "asymmetry": 0.05, "isotope": "2H", "quadrupole_coupling_size_MHz": 0.177, "highest_NQR_line_MHz": 0.135}, "H2": {"Vzz_1e21_V_per_m2": 2.92, "asymmetry": 0.15, "isotope": "2H", "quadrupole_coupling_size_MHz": 0.202, "highest_NQR_line_MHz": 0.159}, "H3": {"Vzz_1e21_V_per_m2": 2.82, "asymmetry": 0.04, "isotope": "2H", "quadrupole_coupling_size_MHz": 0.195, "highest_NQR_line_MHz": 0.148}, "H4": {"Vzz_1e21_V_per_m2": 3.27, "asymmetry": 0.14, "isotope": "2H", "quadrupole_coupling_size_MHz": 0.226, "highest_NQR_line_MHz": 0.178}, "H5": {"Vzz_1e21_V_per_m2": 2.82, "asymmetry": 0.09, "isotope": "2H", "quadrupole_coupling_size_MHz": 0.195, "highest_NQR_line_MHz": 0.15}, "H6": {"Vzz_1e21_V_per_m2": 3.25, "asymmetry": 0.19, "isotope": "2H", "quadrupole_coupling_size_MHz": 0.224, "highest_NQR_line_MHz": 0.179}, "H7": {"Vzz_1e21_V_per_m2": 2.79, "asymmetry": 0.18, "isotope": "2H", "quadrupole_coupling_size_MHz": 0.193, "highest_NQR_line_MHz": 0.153}, "H8": {"Vzz_1e21_V_per_m2": 3.65, "asymmetry": 0.13, "isotope": "2H", "quadrupole_coupling_size_MHz": 0.252, "highest_NQR_line_MHz": 0.198}, "H9": {"Vzz_1e21_V_per_m2": 2.76, "asymmetry": 0.02, "isotope": "2H", "quadrupole_coupling_size_MHz": 0.191, "highest_NQR_line_MHz": 0.144}, "H10": {"Vzz_1e21_V_per_m2": 2.6, "asymmetry": 0.07, "isotope": "2H", "quadrupole_coupling_size_MHz": 0.18, "highest_NQR_line_MHz": 0.138}, "H11": {"Vzz_1e21_V_per_m2": 4.03, "asymmetry": 0.12, "isotope": "2H", "quadrupole_coupling_size_MHz": 0.279, "highest_NQR_line_MHz": 0.218}, "H12": {"Vzz_1e21_V_per_m2": 2.89, "asymmetry": 0.18, "isotope": "2H", "quadrupole_coupling_size_MHz": 0.2, "highest_NQR_line_MHz": 0.159}, "H13": {"Vzz_1e21_V_per_m2": 2.56, "asymmetry": 0.05, "isotope": "2H", "quadrupole_coupling_size_MHz": 0.177, "highest_NQR_line_MHz": 0.135}, "H14": {"Vzz_1e21_V_per_m2": 2.62, "asymmetry": 0.06, "isotope": "2H", "quadrupole_coupling_size_MHz": 0.181, "highest_NQR_line_MHz": 0.139}, "H15": {"Vzz_1e21_V_per_m2": 3.24, "asymmetry": 0.19, "isotope": "2H", "quadrupole_coupling_size_MHz": 0.224, "highest_NQR_line_MHz": 0.178}, "H16": {"Vzz_1e21_V_per_m2": 3.34, "asymmetry": 0.17, "isotope": "2H", "quadrupole_coupling_size_MHz": 0.231, "highest_NQR_line_MHz": 0.183}, "H17": {"Vzz_1e21_V_per_m2": 2.75, "asymmetry": 0.03, "isotope": "2H", "quadrupole_coupling_size_MHz": 0.19, "highest_NQR_line_MHz": 0.144}, "H18": {"Vzz_1e21_V_per_m2": 2.64, "asymmetry": 0.23, "isotope": "2H", "quadrupole_coupling_size_MHz": 0.183, "highest_NQR_line_MHz": 0.147}, "H19": {"Vzz_1e21_V_per_m2": 2.89, "asymmetry": 0.1, "isotope": "2H", "quadrupole_coupling_size_MHz": 0.2, "highest_NQR_line_MHz": 0.155}, "H20": {"Vzz_1e21_V_per_m2": 3.36, "asymmetry": 0.17, "isotope": "2H", "quadrupole_coupling_size_MHz": 0.232, "highest_NQR_line_MHz": 0.184}, "H21": {"Vzz_1e21_V_per_m2": 2.74, "asymmetry": 0.09, "isotope": "2H", "quadrupole_coupling_size_MHz": 0.189, "highest_NQR_line_MHz": 0.147}, "H22": {"Vzz_1e21_V_per_m2": 2.8, "asymmetry": 0.04, "isotope": "2H", "quadrupole_coupling_size_MHz": 0.194, "highest_NQR_line_MHz": 0.147}, "H23": {"Vzz_1e21_V_per_m2": 1.03, "asymmetry": 0.21, "isotope": "2H", "quadrupole_coupling_size_MHz": 0.071, "highest_NQR_line_MHz": 0.057}, "H24": {"Vzz_1e21_V_per_m2": 2.9, "asymmetry": 0.09, "isotope": "2H", "quadrupole_coupling_size_MHz": 0.2, "highest_NQR_line_MHz": 0.155}, "H25": {"Vzz_1e21_V_per_m2": 3.31, "asymmetry": 0.12, "isotope": "2H", "quadrupole_coupling_size_MHz": 0.229, "highest_NQR_line_MHz": 0.178}, "H26": {"Vzz_1e21_V_per_m2": 3.52, "asymmetry": 0.16, "isotope": "2H", "quadrupole_coupling_size_MHz": 0.244, "highest_NQR_line_MHz": 0.193}, "H27": {"Vzz_1e21_V_per_m2": 3.35, "asymmetry": 0.1, "isotope": "2H", "quadrupole_coupling_size_MHz": 0.232, "highest_NQR_line_MHz": 0.18}, "H28": {"Vzz_1e21_V_per_m2": 2.75, "asymmetry": 0.03, "isotope": "2H", "quadrupole_coupling_size_MHz": 0.19, "highest_NQR_line_MHz": 0.144}, "H29": {"Vzz_1e21_V_per_m2": 2.75, "asymmetry": 0.03, "isotope": "2H", "quadrupole_coupling_size_MHz": 0.19, "highest_NQR_line_MHz": 0.144}, "H30": {"Vzz_1e21_V_per_m2": 2.91, "asymmetry": 0.07, "isotope": "2H", "quadrupole_coupling_size_MHz": 0.201, "highest_NQR_line_MHz": 0.155}, "H31": {"Vzz_1e21_V_per_m2": 1.7, "asymmetry": 0.15, "isotope": "2H", "quadrupole_coupling_size_MHz": 0.118, "highest_NQR_line_MHz": 0.093}, "H32": {"Vzz_1e21_V_per_m2": 2.75, "asymmetry": 0.09, "isotope": "2H", "quadrupole_coupling_size_MHz": 0.19, "highest_NQR_line_MHz": 0.147}, "O1": {"Vzz_1e21_V_per_m2": -16.3, "asymmetry": 0.96, "isotope": "17O", "quadrupole_coupling_size_MHz": 10.1, "highest_NQR_line_MHz": 2.68}, "O2": {"Vzz_1e21_V_per_m2": 11.9, "asymmetry": 0.09, "isotope": "17O", "quadrupole_coupling_size_MHz": 7.39, "highest_NQR_line_MHz": 2.21}, "O3": {"Vzz_1e21_V_per_m2": -13.7, "asymmetry": 0.81, "isotope": "17O", "quadrupole_coupling_size_MHz": 8.47, "highest_NQR_line_MHz": 2.31}, "O4": {"Vzz_1e21_V_per_m2": -14.8, "asymmetry": 0.07, "isotope": "17O", "quadrupole_coupling_size_MHz": 9.18, "highest_NQR_line_MHz": 2.75}, "O5": {"Vzz_1e21_V_per_m2": 16.0, "asymmetry": 0.94, "isotope": "17O", "quadrupole_coupling_size_MHz": 9.92, "highest_NQR_line_MHz": 2.65}, "O6": {"Vzz_1e21_V_per_m2": -13.8, "asymmetry": 0.37, "isotope": "17O", "quadrupole_coupling_size_MHz": 8.52, "highest_NQR_line_MHz": 2.49}, "O7": {"Vzz_1e21_V_per_m2": -10.5, "asymmetry": 0.97, "isotope": "17O", "quadrupole_coupling_size_MHz": 6.47, "highest_NQR_line_MHz": 1.72}, "O8": {"Vzz_1e21_V_per_m2": -16.6, "asymmetry": 0.92, "isotope": "17O", "quadrupole_coupling_size_MHz": 10.2, "highest_NQR_line_MHz": 2.75}, "O9": {"Vzz_1e21_V_per_m2": -12.2, "asymmetry": 0.86, "isotope": "17O", "quadrupole_coupling_size_MHz": 7.57, "highest_NQR_line_MHz": 2.05}, "O10": {"Vzz_1e21_V_per_m2": 16.0, "asymmetry": 0.99, "isotope": "17O", "quadrupole_coupling_size_MHz": 9.88, "highest_NQR_line_MHz": 2.62}, "O11": {"Vzz_1e21_V_per_m2": 11.5, "asymmetry": 0.21, "isotope": "17O", "quadrupole_coupling_size_MHz": 7.1, "highest_NQR_line_MHz": 2.11}, "O12": {"Vzz_1e21_V_per_m2": -10.4, "asymmetry": 1.0, "isotope": "17O", "quadrupole_coupling_size_MHz": 6.41, "highest_NQR_line_MHz": 1.7}, "O13": {"Vzz_1e21_V_per_m2": -14.1, "asymmetry": 0.2, "isotope": "17O", "quadrupole_coupling_size_MHz": 8.73, "highest_NQR_line_MHz": 2.6}, "O14": {"Vzz_1e21_V_per_m2": -12.5, "asymmetry": 0.4, "isotope": "17O", "quadrupole_coupling_size_MHz": 7.71, "highest_NQR_line_MHz": 2.25}, "N1": {"Vzz_1e21_V_per_m2": -4.27, "asymmetry": 0.64, "Vzz_axis": "at 89° to the line to its nearest atom, an H", "isotope": "14N", "quadrupole_coupling_size_MHz": 2.11, "highest_NQR_line_MHz": 1.92}, "N2": {"Vzz_1e21_V_per_m2": -6.3, "asymmetry": 0.58, "Vzz_axis": "at 87° to the line to its nearest atom, an H", "isotope": "14N", "quadrupole_coupling_size_MHz": 3.11, "highest_NQR_line_MHz": 2.79}, "N3": {"Vzz_1e21_V_per_m2": -7.45, "asymmetry": 0.38, "Vzz_axis": "at 86° to the line to its nearest atom, an H", "isotope": "14N", "quadrupole_coupling_size_MHz": 3.68, "highest_NQR_line_MHz": 3.11}, "N4": {"Vzz_1e21_V_per_m2": -4.07, "asymmetry": 0.77, "Vzz_axis": "at 89° to the line to its nearest atom, an H", "isotope": "14N", "quadrupole_coupling_size_MHz": 2.01, "highest_NQR_line_MHz": 1.9}}}, "ground_state": {"method": "r²SCAN+rVV10", "program": "dft", "energy_above_hull_meV_per_atom": 149, "magnetic_order": "none"}, "notes_on_the_results": {"notes": ["By Löwdin's projections, N1's p orbital along the axis of Vzz holds 1.49 electrons, and the two across it 1.25 each on average; N2's p orbital along the axis of Vzz holds 1.62 electrons, and the two across it 1.30 each on average; N3's p orbital along the axis of Vzz holds 1.66 electrons, and the two across it 1.29 each on average. These counts move charge from anions to cations, so they compare only between sites with like neighbours, and to about 0.03 electron. In our tests such counts followed large changes of a gradient, but not always those of about 10%.", "Where the asymmetry is near 1, Vzz's sign and axis say little."]}, "run_times": {"this_property": ["r²SCAN+rVV10 single point with electric field gradients (70 atoms, 80 k-points): 65 s on 16 vCPUs (AMD EPYC).", "r²SCAN+rVV10 single point (70 atoms, 80 k-points): 75 s on 16 vCPUs (AMD EPYC).", "Together these used 37 vCPU-minutes."]}}